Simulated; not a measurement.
{"formula": "Y2Mg3Ru2", "space_group": "C2/m", "property": "orbital make-up of the electronic states", "method": {"name": "r²SCAN, with Löwdin's projections of the states", "program": "our DFT code", "known_error": "In our tests on 61 crystals, our DFT code and VASP agreed within 0.05 eV on a centre and 1 point on a share nine times in ten, but another choice of orbitals often changes a share by 10 to 60% of itself, and typically moves a centre by 0.1 eV, or by 0.3 for an early metal's d and 0.7 for a metal's p."}, "notes": ["Our DFT code projects the states on free atoms' orbitals, made orthogonal by Löwdin's method, and our own script averages over energy, so counts and shares are approximate.", "A shell's centre is the mean energy of the middle 80% of its filled states, over all its element's atoms, and its marks are the means around their 10% and 90% points. Its count includes its share of the bonds, so a formally empty shell has one too.", "Energies are from the Fermi level, and states are counted down to −12 eV, or −17 for Y 4d. A shell may have gaps between its marks, so its centre is a mean and needn't be a level. Weight in a distant band can pull a mark far out, and the centre too.", "Densities of states are of both spins, and are converged to about 5%, except beside narrow peaks and in dips. Those at the Fermi level are averaged over about 0.1 eV, so beside a steep edge they take in its tail.", "The rest of the states lies in shells that aren't named, such as most elements' outer s, or in no orbital, as between the atoms. Most metals' empty p shells aren't projected on, so their neighbours' counts and shares take in part of that weight.", "The d shell of Y is wide enough to take in part of the neighbours' states, so its weight in the filled states and at the Fermi level can be too high."], "values": {"filled_shells": {"Y 4d": {"electrons_per_atom": 2.1, "centre_eV": -1.88, "lower_mark_eV": -3.4, "upper_mark_eV": -0.4}, "Ru 4d": {"electrons_per_atom": 7.7, "centre_eV": -1.98, "lower_mark_eV": -3.2, "upper_mark_eV": -0.6}}, "states_at_the_fermi_level_per_eV_per_atom": 0.63, "mean_states_per_eV_per_atom_in_ranges_from_the_fermi_level": {"−1.5 to 0 eV": 0.87, "−0.3 to 0 eV": 0.64, "0 to 0.3 eV": 0.54, "0 to 1.5 eV": 0.66}, "shares_at_the_fermi_level_percent": {"Ru 4d": 35, "Y 4d": 31, "the rest": 34}, "states_at_the_fermi_level_per_eV_per_atom_of_its_element": {"Y 4d": 0.69, "Ru 4d": 0.78}}, "structure": {"cell": {"a": 10.114, "b": 4.39, "c": 6.971, "beta": 99.37}, "sites": [["Y", "4i", 0.3702, 0, 0.6314], ["Mg", "2a", 0, 0, 0], ["Mg", "4i", 0.3176, 0, 0.1402], ["Ru", "4i", 0.0795, 0, 0.6472]], "relaxed_in": "r²SCAN", "starting_structure": "a calculated one from the Open Quantum Materials Database"}, "ground_state": {"method": "r²SCAN", "program": "our DFT code", "energy_above_hull_meV_per_atom": 19, "magnetic_order": "none"}, "notes_on_the_results": {"notes": ["Within 1.5 eV of the Fermi level the density of states, per eV and atom and averaged over about 0.1 eV, is highest (1.21) at −0.65 eV. It stays above half of that from −2.12 to +0.13 eV, which reaches beyond those 1.5 eV. Within 1.5 eV of the Fermi level it is lowest (0.41) at +0.30 eV."]}, "run_times": {"this_property": ["Our DFT code, r²SCAN single point with density of states (7 atoms, 405 k-points, 2,560-point k-mesh for the density of states): 28 s on 16 vCPUs (AMD EPYC)."]}}